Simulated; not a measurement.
{"property": "local vibrational modes of a defect", "host": "bulk 2H-MoS₂", "formula": "MoS2", "defect": "Ti on a site of Mo paired with an interstitial H", "symbol": "Ti_Mo–H_i", "charge": "-1", "space_group_of_the_host": "P6_3/mmc", "series": ["Local modes of an interstitial H paired with another defect, in bulk 2H-MoS₂", "Local modes of Ti_Mo–H_i in bulk 2H-MoS₂, by charge", "Local modes of Ti_Mo–H_i(-1) across hosts"], "method": "Every value is calculated by DFT, and not measured, in the plane-wave PAW program VASP 6.6.1, and is in the meta-GGA r²SCAN unless it's under another method's name. The cell has 72 sites, on the measured lattice (Physical Review B 65, 0921051, 2002), with one mean-value k-point, a cutoff of 500 eV and the PAW files H_GW, Mo_sv_GW, S_GW and Ti_sv_GW. Its charge has a uniform background, and its forces no correction for that. Each run began with a rough one in PBEsol, from neutral atoms, whose mismatch in charge can set off a BRMIX warning there. The form and spin that it starts from were the lowest at this charge in HSE06, in a search of many sites, shapes and spins in our DFT code, on an earlier build, in which this charge is stable for some Fermi levels. That leaves out states whose carrier spreads into the host's bands. Such a search misses a lower form in about 4% of cases. r²SCAN relaxed that start, and moved the light atom (H#1) by ±0.02 Å along three axes. The other force constants began as the perfect supercell's in r²SCAN, with guessed springs for new bonds. Those that a local mode needs were then calculated, by further moves along it, until at least 95% of it lay along calculated moves. That analysis is by our own code. To compare methods, the screened hybrid HSE06 and the GGAs PBEsol and RPBE were each set to relax the defect in that cell, and to move it there along the highest of those modes, up to three (only the highest of a degenerate set), allowing for a small change in their shape. All keep that one lattice. Each method's own would change its values. A stretch's anharmonic levels solve Schrödinger's equation on r²SCAN's curve along that mode alone. That leaves out its coupling to bends, rotation and the neighbours' own motion, which matters most for H between two atoms or in a strong hydrogen bond. There is no dispersion term, spin–orbit coupling, temperature or zero-point expansion of the lattice.", "lab_check": "For modes of H, r²SCAN passed a check against 43 measured lines, mostly stretches, in Si, Ge, III–V and II–VI compounds and oxides. Taking the anharmonic fundamental where one is given, it was 3.3% off on average and 12% at worst, and its changes between defects in one host were 15% off, with the right sign in all 61 that were over 3%. Ten of those stretches have only a harmonic value, which was 5% too high on average. With the same anharmonic shifts, HSE06 was about 4% off (mostly too high), PBEsol 6% (mostly too low) and RPBE 3%. Over both H and heavier atoms, 45 isotope shifts were 4.6% off. Most of the measured lines were read in abstracts, reviews and tables, and no mode in a gap of the host's bands was among them.", "known_error": "In 95 defects in oxides, nitrides and other crystals with wide gaps, a cell of about twice this size changed local modes by 0.5% on average and 2.6% at most, but for one that relaxed otherwise. A 2×2×2 k-mesh changed those of about 120 defects by 0.2% on average and 3% at most. Harder PAW files at 950 eV changed 115 defects' modes by 0.5% on average and 7% at most. Moving every atom changed three defects' by at most 0.2%. A mode near a band's edge can count as local in one cell and not in another, and one can be missed if it's weakly localised, above all in a gap, or if it lies mostly on a displaced neighbour. Under 1,000 cm⁻¹ HSE06's values, which come from its forces, are now and then rough. ", "definitions": "A local mode here lies outside the perfect crystal's phonon bands (over 1% above their top, or in a gap and 2.5% clear of them), and has at least 30% of its kinetic energy on the light atoms and their neighbours. The defect's other atoms may have modes of their own, which are given apart, and only where they were calculated and lie over 2% above the bands. The point group is that of the atoms within about 3 Å of the defect, to 0.05 Å. Modes that it makes degenerate are given as one, at their mean, since the cell's shape and its k-points can split them, and can lower the point group too. Wavenumbers are harmonic unless they're called anharmonic, and are for each element's commonest isotope. Whether a mode shows in infrared absorption or Raman scattering isn't calculated. A light atom's force constants and own wavenumbers are with every other atom held, along its three principal axes, and aren't lines of a spectrum. Its quartiles are those of the wavenumbers among which its kinetic energy along that axis is shared once all atoms move. Inside the host's bands these are rough, since they rest mostly on the perfect crystal's force constants, and are no sharp lines. A small v is a vacancy.", "notes": ["In the search r²SCAN preferred a somewhat different structure, so in r²SCAN this one may be metastable."], "structure_in_r²SCAN": {"shape": "One H lies between the sites, with 1 S at 1.35 Å. One Ti lies on a 6-fold site of Mo, with 6 S at 2.38 to 2.42 Å. Those two atoms are 3.53 Å apart.", "point_group": "Cs", "atoms_Å": {"H#1": "0.000 0.000 0.000", "S#2": "0.000 -0.287 -1.324", "Ti#3": "-0.001 -2.189 -2.766"}, "largest_force_left_eV/Å": 0.007}, "electrons_in_r²SCAN": {"net_spin_μB": 0, "least_gap_within_one_spin_at_the_k_point_eV": 1.14, "energies_of_other_net_spins_above_it_unrelaxed_eV": {"2 μB": 1.18}}, "top_of_the_host's_phonon_bands_in_r²SCAN": "476 cm⁻¹, from the force constants of a perfect cell of 120 sites. Those lack the long-range field of the longest longitudinal optical waves, which may lie higher, or in a gap. Without that field a gap among the optical bands can also close, and a mode in it then isn't listed.", "local_modes": [{"r²SCAN_wavenumber_cm⁻¹": 2532, "degeneracy": 1, "lies": "432% above the host's phonon bands", "motion": "It mainly stretches S#2–H#1.", "shares_of_its_kinetic_energy": {"H#1": 0.97, "S#2": 0.03}, "moves_for_a_longest_of_1": {"H#1": "0.00 0.20 0.98"}, "changes_of_bonds_with_those_moves": {"H#1–S#2": 1.03}, "direction_of_H#1's_move": "12° from the c axis", "isotopes_in_r²SCAN": [{"change": "D in place of H at H#1", "wavenumber_cm⁻¹": 1818, "shift_cm⁻¹": -714.2, "ratio_of_H's_to_D's": 1.393}, {"change": "³⁴S in place of ³²S at S#2", "wavenumber_cm⁻¹": 2530, "shift_cm⁻¹": -2.2}], "anharmonic_in_r²SCAN": {"fundamental_cm⁻¹": 2392, "change_from_the_harmonic_%": -5.5, "first_overtone_cm⁻¹": 4638, "fundamental_with_D_cm⁻¹": 1746, "ratio_of_H's_to_D's": 1.37, "change_in_S#2–H#1_in_Å_and_energy_in_eV": ["-0.297 1.838", "-0.149 0.339", "0.000 0.000", "0.149 0.192", "0.297 0.579", "0.446 0.991", "0.594 1.345"]}, "by_method_cm⁻¹": {"r²SCAN": 2532, "HSE06": 2580, "PBEsol": 2359, "RPBE": 2459}, "methods'_range_as_%_of_their_mean": 8.9}, {"r²SCAN_wavenumber_cm⁻¹": 573, "degeneracy": 1, "lies": "20% above the host's phonon bands", "motion": "H#1 moves across its bond to S#2: a bend, or wag.", "shares_of_its_kinetic_energy": {"H#1": 0.78, "S#2": 0.18, "Ti#3": 0.03}, "moves_for_a_longest_of_1": {"H#1": "-0.01 0.97 -0.25", "S#2": "0.00 -0.08 -0.03"}, "direction_of_H#1's_move": "76° from the c axis", "isotopes_in_r²SCAN": [{"change": "D in place of H at H#1", "no_value": "It then mixes with other modes, or no longer counts as local."}, {"change": "³⁴S in place of ³²S at S#2", "wavenumber_cm⁻¹": 570, "shift_cm⁻¹": -3.0}], "by_method_cm⁻¹": {"r²SCAN": 573, "HSE06": 597, "PBEsol": 558, "RPBE": 562}, "methods'_range_as_%_of_their_mean": 6.9}, {"r²SCAN_wavenumber_cm⁻¹": 525, "degeneracy": 1, "lies": "10% above the host's phonon bands", "motion": "H#1 moves across its bond to S#2: a bend, or wag.", "shares_of_its_kinetic_energy": {"H#1": 0.83, "S#2": 0.13}, "moves_for_a_longest_of_1": {"H#1": "1.00 0.01 0.00", "S#2": "-0.07 0.00 0.00"}, "direction_of_H#1's_move": "90° from the c axis", "isotopes_in_r²SCAN": [{"change": "D in place of H at H#1", "no_value": "It then mixes with other modes, or no longer counts as local."}, {"change": "³⁴S in place of ³²S at S#2", "wavenumber_cm⁻¹": 524, "shift_cm⁻¹": -1.9}], "by_method_cm⁻¹": {"r²SCAN": 525, "HSE06": 566, "PBEsol": 497, "RPBE": 501}, "methods'_range_as_%_of_their_mean": 13.2}], "light_atoms_in_r²SCAN": [{"atom": "H#1", "neighbours_Å": {"S#2": 1.355}, "principal_axes": [{"axis": "0.00 0.20 0.98", "force_constant_eV/Å²": 23.1, "own_wavenumber_cm⁻¹": 2495, "quartiles_cm⁻¹": [2530, 2530, 2530]}, {"axis": "-0.01 0.98 -0.20", "force_constant_eV/Å²": 1.03, "own_wavenumber_cm⁻¹": 527, "quartiles_cm⁻¹": [570, 570, 570]}, {"axis": "1.00 0.01 0.00", "force_constant_eV/Å²": 0.92, "own_wavenumber_cm⁻¹": 497, "quartiles_cm⁻¹": [530, 530, 530]}], "harmonic_zero_point_energy_saved_by_D_meV": 63}], "bonds_by_method_Å": {"H#1–S#2": {"r²SCAN": 1.355, "HSE06": 1.351, "PBEsol": 1.378, "RPBE": 1.363}}, "host_crystal": {"primitive_cell_Å": ["3.1690 0.0000 0.0000", "-1.5845 2.7444 0.0000", "0.0000 0.0000 12.3240"], "supercell_matrices": {"72 sites": [[2, 4, 0], [2, -2, 0], [-1, 0, -1]]}}, "run_times": ["r²SCAN relaxation, force constants and local modes, in VASP, in the small cell (73 atoms): 5,329 s on 16 vCPUs (AMD EPYC).", "HSE06 relaxation and displacements, in VASP, in the small cell (73 atoms): 5,898 s on 32 vCPUs (Intel Xeon).", "PBEsol relaxation and displacements, in VASP, in the small cell (73 atoms): 756 s on 16 vCPUs (AMD EPYC).", "RPBE relaxation and displacements, in VASP, in the small cell (73 atoms): 705 s on 16 vCPUs (AMD EPYC).", "r²SCAN single point at another spin, in VASP, in the small cell (73 atoms): 303 s on 16 vCPUs (Intel Xeon)."]}